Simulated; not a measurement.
{"formula": "Y2Pd3Ag2", "space_group": "C2/m", "property": "electric field gradients and quadrupole couplings", "method": {"name": "r²SCAN", "program": "our DFT code", "known_error": "In our tests on 74 crystals, 83 quadrupole couplings of various elements lay typically 10% from the measured ones, and within 25% four times in five, though small ones can be far off."}, "notes": ["The gradients are for atoms at rest. Vzz is the tensor's principal value of largest size. A coupling is the size of eQVzz/h, for the isotope's tabulated quadrupole moment Q (Stone, IAEA, INDC(NDS)-0833, 2021). A site's number counts its element's sites in the structure's order."], "caution": "Some of these results are doubtful; see the notes after them.", "structure": {"cell": {"a": 9.6, "b": 4.272, "c": 7.046, "beta": 107.73}, "sites": [["Y", "4i", 0.3718, 0, 0.2147], ["Pd", "2a", 0, 0, 0], ["Pd", "4i", 0.3352, 0, 0.7981], ["Ag", "4i", 0.123, 0, 0.4321]], "relaxed_in": "r²SCAN", "starting_structure": "a calculated one from the Alexandria database"}, "values": {"sites": {"Y": {"Vzz_1e21_V_per_m2": -4.46, "asymmetry": 0.86}, "Pd1": {"Vzz_1e21_V_per_m2": 11.1, "asymmetry": 0.47, "Vzz_axis": "at 86° to its shortest bond (to Pd)", "isotope": "105Pd", "quadrupole_coupling_size_MHz": 176, "highest_NQR_line_MHz": 50.9}, "Pd2": {"Vzz_1e21_V_per_m2": 13.3, "asymmetry": 0.27, "Vzz_axis": "at 88° to its shortest bond (to Ag)", "isotope": "105Pd", "quadrupole_coupling_size_MHz": 212, "highest_NQR_line_MHz": 62.8}, "Ag": {"Vzz_1e21_V_per_m2": -5.22, "asymmetry": 0.55}}}, "ground_state": {"method": "r²SCAN", "program": "our DFT code", "energy_above_hull_meV_per_atom": 59, "magnetic_order": "none"}, "notes_on_the_results": {"notes": ["By Löwdin's projections, Pd1's d orbitals hold 9.40 electrons, and dxy + dx²−y² − (dxz + dyz)/2 − dz² is −0.01, with z along the axis of Vzz; Pd2's d orbitals hold 9.40 electrons, and dxy + dx²−y² − (dxz + dyz)/2 − dz² is +0.02, with z along the axis of Vzz. These counts move charge from anions to cations, so they compare only between sites with like neighbours, and to about 0.03 electron. A positive imbalance makes Vzz more positive, but uneven p orbitals, which aren't counted, often outweigh it.", "The gradient at Pd1 and Pd2 is what is left of large parts that cancel. In our repeats of gradients over 0.3 × 10²¹ V/m² that passed our other checks, our DFT code's and VASP's sizes differed by over a quarter at 3 of 36 sites of Pd and 12 of 55 of Pt.", "At Y and Ag, a coarser mesh of k-points may change the gradient by up to a quarter, or by 0.04 × 10²¹ V/m² where it is small.", "Where the asymmetry is near 1, Vzz's sign and axis say little."]}, "run_times": {"this_property": ["Our DFT code, r²SCAN single point with electric field gradients, 2 runs (7 atoms): 31 s (1,512 k-points) and 44 s (3,200 k-points) on 16 vCPUs (Intel Xeon).", "Our DFT code, r²SCAN single point (7 atoms, 756 k-points): 18 s on 16 vCPUs (Intel Xeon).", "Together these used 25 vCPU-minutes."]}}